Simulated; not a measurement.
{"formula": "Sc8RhZn2", "space_group": "C2/m", "property": "relaxed structure and formation energy", "method": {"name": "r²SCAN", "program": "dft", "known_error": "On alloys and other crystals with few anions or none in our tests, it missed measured formation enthalpies by 0.05 eV per atom and volumes by 1.5% on average. Its competing phases and elements may have used any of our builds. Put on one zero, their energies agreed within 0.13 meV per atom in nine of ten, but about one magnetic run in fifty ended in another state."}, "notes": ["A learned potential took the relaxation's first steps, and DFT finished it. No distortion of lower symmetry was looked for, except any that an order of spins or orbitals brings, so the crystal may be unstable against one.", "The hull is built from a list of measured and predicted phases of these elements, in the same method. Most of those were relaxed by a learned potential and then loosely by DFT, which in a few left the potential's cell as it was.", "In our tests the cohesive energies of 22 transition metals missed by 0.4 eV per atom on average, and a compound carries its elements' errors in proportion.", "The states at the Fermi level are averaged over about 0.1 eV.", "A label such as Sc1 counts that element's sites, in the structure's order.", "The formation energy is relative to hcp Sc (ferromagnetic in r²SCAN, unlike the real metal; the moments lower that metal by about 40 meV per Sc atom), fcc Rh and hcp Zn.", "Our list of phases has no other structure of this formula, so none was compared."], "caution": "Some of these results are doubtful; see the notes after them.", "values": {"formation_energy_eV_per_atom": -0.33, "energy_above_hull_meV_per_atom": 39, "cohesive_energy_eV_per_atom": 4.02, "band_gap_eV": 0.0, "states_at_fermi_level_per_eV_per_atom": 0.64, "unenhanced_sommerfeld_coefficient_mJ_per_K2_per_mol_of_atoms": 1.52, "density_g_per_cm3": 4.27, "volume_Å3_per_atom": 20.96, "magnetic_order": "ferromagnetic", "kind_of_order_is_decided_in_this_method": false, "net_moment_μB_per_formula_unit": 1.46, "dimensions_of_bonding": 3, "is_polar": false, "nearest_neighbours_Å": {"Sc–Rh": 2.65, "Sc–Zn": 2.67}, "neighbours": {"Sc1": "1 Rh at 2.65 Å, 2 Zn at 2.99 Å and 10 Sc at 3.06 to 3.68 Å", "Sc2": "3 Zn (1 at 2.69 and 2 at 3.00 Å), 1 Rh at 2.69 Å and 9 Sc at 3.13 to 3.63 Å", "Sc3": "3 Zn (1 at 2.67 and 2 at 3.15 Å) and 10 Sc at 3.13 to 3.51 Å", "Sc4": "1 Zn at 2.73 Å, 2 Rh at 2.87 Å and 10 Sc at 3.06 to 3.68 Å [1 more Zn at 3.60 Å]", "Rh": "8 Sc (2 at 2.65, 2 at 2.69 and 4 at 2.87 Å) [cube]", "Zn": "9 Sc at 2.67 to 3.15 Å"}, "lowest_mixture_of_other_formulas": [{"formula": "Sc2Zn", "space_group": "Pnma", "share_of_atoms": 0.482, "formation_energy_eV_per_atom": -0.295, "structure_is_from": "OQMD"}, {"formula": "Sc50Rh13Zn3", "space_group": "Fm-3", "share_of_atoms": 0.462, "formation_energy_eV_per_atom": -0.49, "structure_is_by_analogy": true}, {"formula": "Sc", "share_of_atoms": 0.056}], "energy_above_that_mixture_meV_per_atom": 39}, "structure": {"cell": {"a": 16.065, "b": 4.827, "c": 6.351, "beta": 110.57}, "sites": [["Sc", "4i", 0.0918, 0, 0.4382], ["Sc", "4i", 0.1619, 0, 0.965], ["Sc", "4i", 0.3047, 0, 0.7022], ["Sc", "4i", 0.477, 0, 0.217], ["Rh", "2a", 0, 0, 0], ["Zn", "4i", 0.3212, 0, 0.2979]], "relaxed_in": "r²SCAN", "before_relaxation": {"source": "a calculated one from the Alexandria database", "space_group": "C2/m", "cell": {"a": 16.071, "b": 4.808, "c": 6.388, "beta": 110.18}, "sites": [["Sc", "4i", 0.0926, 0, 0.4402], ["Sc", "4i", 0.1616, 0, 0.9625], ["Sc", "4i", 0.3045, 0, 0.704], ["Sc", "4i", 0.477, 0, 0.2178], ["Rh", "2a", 0, 0, 0], ["Zn", "4i", 0.3198, 0, 0.298]]}}, "notes_on_the_results": {"notes": ["The magnetic order is undecided, since the lowest states are too close to rank with confidence. DFT often gives a metal weak moments that the real one lacks, so this one's may not be real."]}, "run_times": {"relaxation_and_ground_state": ["The learned potential PET-MAD, first guess at the structure, which DFT may not use (11 atoms): 11 s on 4 vCPUs (AMD EPYC).", "r²SCAN single point, 2 runs (11 atoms): 20 s (48 k-points, spin-polarised) and 20 s (200 k-points, light settings) on 4 vCPUs (AMD EPYC).", "r²SCAN single point, 20 runs (spin-polarised): from 8 s (11 atoms, 200 k-points, light settings) to 6.3 min (44 atoms, 48 k-points, light settings) on 16 vCPUs (AMD EPYC), summing to 22 min.", "r²SCAN relaxation (11 atoms, 200 k-points, spin-polarised, 6 steps): 25 s on 16 vCPUs (AMD EPYC).", "r²SCAN single point with band energies (11 atoms, 384 k-points, bands at 338 k-points, spin-polarised): 55 s on 16 vCPUs (AMD EPYC).", "Together these used 6.2 vCPU-hours."]}}